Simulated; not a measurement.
{"formula": "AlF3", "space_group": "R-3c", "property": "point defect", "of": {"defect": "Mg on Al's site"}, "method": {"name": "HSE06 supercell at one k-point, with the atoms relaxed from where r²SCAN left them after a search in PBEsol, and corrected for its size, with r²SCAN's changes of energy in a larger supercell of 152 atoms", "program": "VASP 6.6.1, with our DFT code for the band gap and the permittivities, and pydefect 0.10.1 for the correction", "known_error": "Only two deep acceptors' levels were checked, which were 0.06 and 0.13 eV deeper than measured; it binds localised holes less deeply than our study in r²SCAN, by up to 2 eV in the widest gaps; those tests had no larger supercell and no relaxation in the hybrid."}, "notes": ["Charges from +1 to −1 were calculated, in a supercell of 64 atoms whose images lie 9.8 Å apart. There, at one mean-value k-point, away from Γ, VASP relaxed nine defect structures with PBEsol, and then, with r²SCAN, the best at each charge that the defect held. A relaxation stops, often at its first step in the second functional, once it is predicted to gain under 4 meV more in the first or 8 meV in the second, and that gain is counted. One that runs out of steps may have up to 50 meV left. The size correction (after Kumagai and Oba) uses a static permittivity of 4.7 to 4.9 by axis.", "Only the nearest neighbours are listed, so longer bonds may be left out.", "The remaining notes are on the crystal's structure and ground state.", "The gap of a halide in r²SCAN is typically 25 to 35% too narrow, by our tests."], "caution": "Some of these results are doubtful; see the notes after them.", "structure": {"cell": {"a": 4.884, "c": 12.482}, "sites": [["Al", "6b", 0, 0, 0], ["F", "18e", 0.4136, 0, 0.25]], "relaxed_in": "r²SCAN", "starting_structure": "a measured one from the Crystallography Open Database"}, "values": {"host_band_gap_eV": 10.52, "stable_charges": [0, -1], "further_charges_may_be_stable": true, "transition_levels": [{"charges": "0/-1", "above_valence_band_eV": 1.24, "below_conduction_band_eV": 9.28}], "capture_of_a_carrier": {"charge_before": 0, "captures": "electron", "zero_phonon_line_eV": 9.28, "relaxation_energy_eV": 2.74, "mean_phonon_energy_meV": 62, "huang_rhys_factor": 44.5, "classical_barrier_to_nonradiative_capture_eV": 3.9, "emission_peak_if_radiative_eV": 6.54, "emission_width_at_300_K_eV": 1.06}}, "ground_state": {"method": "r²SCAN", "program": "our DFT code", "energy_above_hull_meV_per_atom": 0, "magnetic_order": "none"}, "notes_on_the_results": {"notes": ["VASP then relaxed the perfect cell and four of the defect's structures in HSE06, on the same lattice. The perfect cell's atoms moved by up to 0.01 Å, which gained 0.01 eV, and the defect's structures were given the same moves beforehand. The valence-band top is the perfect cell's highest level, moved by r²SCAN's step from its k-point to the true top. The gap of 10.52 eV is HSE06's by our DFT code on r²SCAN's structure, plus the 0.01 eV by which relaxing widened it at the cell's k-point.", "With r²SCAN, VASP also relaxed the states that are stable or nearly so in a larger supercell, of 152 atoms whose images lie 12.5 Å apart, and corrected them likewise. That changed their energies by −0.02 eV at 0 and −0.08 eV at −1. HSE06 wasn't run in that cell, and its energies at those charges are given the same changes.", "As the Fermi level rises through the gap, the defect's charge goes from 0 to −1. (0/−1) lies 1.24 eV above the valence-band top and 9.28 eV below the conduction-band bottom. No positive state was found to be stable in the gap (but no starting structure put a second hole into the first one's distortion).", "Counting from the valence-band top, the study from r²SCAN's energies, in HSE06's gap of 10.51 eV on r²SCAN's structure, has (0/−1) at 3.17 eV. That study's energy at a charge of 0 isn't plain r²SCAN's, whose self-interaction tends to spread a carrier. The trapped hole's energy is taken from its orbital, as calculated in the same structure without that carrier.", "At a charge of −1, it has 6 F at 1.93 Å, where Al had 6 F at 1.80 Å. At a charge of 0, with one unpaired electron and 93% of the atoms' spin on two F, it has 6 F at 1.84 to 2.03 Å, where Al had 6 F at 1.80 Å, and lies 0.3 Å off the site.", "The defect's own relaxation in HSE06 gained 0.17 eV at +1, 0.15 eV at 0 and 0.01 eV at −1. With self-interaction taken out, the study in r²SCAN traps a hole 3.17 eV from the valence-band top, at a charge of 0. Methods can differ by half an eV or more on such a carrier, even on one structure.", "At a charge of 0 the defect can capture an electron from the conduction-band bottom, which frees 9.28 eV. The atoms then move, by 3.5 amu^½ Å in mass-weighted distance, and give 2.74 eV to phonons, so the emission peaks at 6.54 eV. Of that relaxation, 0.68 eV is the correction for the cell's size, mostly for the ions' polarisation beyond it. The motion and its forces are only those within the cell. By the forces that set off that motion, the phonons' mean energy is 62 meV, and so the Huang–Rhys factor is 44. That makes the band 0.97 eV wide at half its height in the cold, and 1.06 eV at 300 K. The two states' parabolas cross 3.9 eV up, which is the classical barrier to capture without light. Any error in HSE06's gap passes into these energies. Stiff modes rule the phonons' mean energy, so the Huang–Rhys factor is a lower bound. In our one test, HSE06 put the emission of C in GaN 0.6 eV too low.", "At a charge of +1 at least one starting structure didn't settle, or rearranged the whole cell, and is left out.", "HSE06 often makes so wide a gap too narrow, by a few tenths of an eV or, in the widest, by over 2 eV, so levels may lie further from one edge or both than is given, and one just inside the true gap may be missed."]}, "run_times": {"this_property": ["Our DFT code, r²SCAN single point (8 atoms, 5×5×5 k-mesh): 4 s on 4 vCPUs (AMD EPYC).", "Our DFT code, HSE06 single point with band energies (8 atoms, 4×4×4 k-mesh, bands at 1 k-point): 8 s on 16 vCPUs (AMD EPYC).", "Our DFT code, r²SCAN single point with band energies (8 atoms, 6×6×6 k-mesh, bands at 4 k-points): 4 s on 4 vCPUs (AMD EPYC).", "Our DFT code, r²SCAN DFPT Γ-point phonons, permittivity and Born charges with their ground state (8 atoms, 5×5×5 k-mesh, 5×5×5 k-mesh for the density and further k-points of its own for the field's response): 8 s on 16 vCPUs (AMD EPYC).", "pydefect, finite-size charge corrections, 19 runs: 2 to 3 s each on 4 vCPUs, summing to 43 s.", "Its runs, timed or not, include those on the perfect crystal, and the semilocal search for the defect's structures."]}}